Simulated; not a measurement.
{"formula": "Ba3Sr4O7", "space_group": "Immm", "property": "point defect", "of": {"defect": "O vacancy", "site": ["O", "4j", 0.5, 0, 0.0735]}, "method": {"name": "HSE06 supercell at one k-point, with the atoms held where r²SCAN left them after a search in PBEsol, and corrected for its size", "program": "VASP 6.6.1, with our DFT code for the band gap and the permittivities, and pydefect 0.10.1 for the correction", "known_error": "Seven anion vacancies' levels were 0.5 eV from measured ones on average."}, "notes": ["The remaining notes are on the crystal's structure and ground state.", "The gap in r²SCAN is typically 20 to 30% too narrow, by our tests."], "caution": "Some of these results are doubtful; see the notes after them.", "structure": {"cell": {"a": 3.763, "b": 5.336, "c": 26.466}, "sites": [["Ba", "2a", 0, 0, 0], ["Ba", "4i", 0, 0, 0.1451], ["Sr", "4i", 0, 0, 0.2852], ["Sr", "4i", 0, 0, 0.4282], ["O", "2d", 0.5, 0, 0.5], ["O", "4j", 0.5, 0, 0.0735], ["O", "4j", 0.5, 0, 0.2221], ["O", "4j", 0.5, 0, 0.3597]], "relaxed_in": "r²SCAN", "starting_structure": "a calculated one from the Materials Project"}, "values": {"host_band_gap_eV": 3.86, "stable_charges": [2, 1, 0], "further_charges_may_be_stable": true, "transition_levels": [{"charges": "+2/+1", "above_valence_band_eV": 2.27, "below_conduction_band_eV": 1.59}, {"charges": "+1/0", "above_valence_band_eV": 3.69, "below_conduction_band_eV": 0.16}]}, "ground_state": {"method": "r²SCAN", "program": "our DFT code", "energy_above_hull_meV_per_atom": 36, "magnetic_order": "none"}, "notes_on_the_results": {"notes": ["Charges from +2 to 0 were calculated, in a supercell of 84 atoms whose images lie 11.3 Å apart. There, at one mean-value k-point, away from Γ, VASP relaxed seven defect structures with PBEsol, and then, with r²SCAN, the best at each charge that the defect held. A relaxation stops, often at its first step in the second functional, once it is predicted to gain under 4 meV more in the first or 8 meV in the second, and that gain is counted. One that runs out of steps may have up to 50 meV left. The size correction (after Kumagai and Oba) uses a static permittivity of 28 to 43 by axis. Of three sites it is on the one that is lowest at a charge of +2, by 0.25 and 0.27 eV in PBEsol. Its other charges were started only there, and on another site its levels may differ. Of the four sites that O has, only three were calculated.", "VASP then ran HSE06 on three of the defect's structures and on the perfect cell, with the atoms held. Those are the states that were stable in r²SCAN or might become so, and the hybrid hasn't tested any other charge. The valence-band top is the perfect cell's highest level, moved by r²SCAN's step from its k-point to the true top, and the gap of 3.9 eV is HSE06's by our DFT code.", "As the Fermi level rises through the gap, the defect's charge goes from +2 to +1, then 0. (+2/+1) lies 2.27 eV above the valence-band top and 1.59 eV below the conduction-band bottom. (+1/0) lies 3.69 eV above the valence-band top and 0.16 eV below the conduction-band bottom. No negative state was found to be stable in the gap.", "Counting from the valence-band top, the study from r²SCAN's energies, in the same gap, has (+2/+1) at 2.31 eV; (+1/0) at 3.75 eV.", "At a charge of +2, its 4 nearest Ba (at first 2.67 to 2.71 Å away) move about 0.15 Å outwards, and its 2 nearest Sr (at first 2.67 Å away) move about 0.25 Å outwards. At a charge of +1, with one unpaired electron and 78% of the atoms' spin on four Ba and two Sr, its 4 nearest Ba (at first 2.67 to 2.71 Å away) move about 0.1 Å outwards, and its 2 nearest Sr (at first 2.67 Å away) move about 0.2 Å outwards. At a charge of 0, its 4 nearest Ba (at first 2.67 to 2.71 Å away) move about 0.05 Å outwards, and its 2 nearest Sr (at first 2.67 Å away) move about 0.15 Å outwards.", "No run was made at a negative charge, since the search stops where PBEsol shows no level of the defect's own for more electrons, so such a state isn't ruled out.", "HSE06 often makes so wide a gap too narrow, by a few tenths of an eV or, in the widest, by over 2 eV, so levels may lie further from one edge or both than is given, and one just inside the true gap may be missed."]}, "run_times": {"this_property": ["Our DFT code, r²SCAN single point (14 atoms, 48 k-points): 7 s on 4 vCPUs (Intel Xeon 6975P-C).", "Our DFT code, HSE06 single point with band energies (14 atoms, 49 k-points, bands at 3 k-points): 86 s on 16 vCPUs (AMD EPYC).", "Our DFT code, r²SCAN single point with band energies (14 atoms, 120 k-points, bands at 4 k-points): 12 s on 4 vCPUs (Intel Xeon 6975P-C).", "Our DFT code, r²SCAN DFPT Γ-point phonons, permittivity and Born charges with their ground state (14 atoms, 49 k-points, further k-points of its own for the field's response): 91 s on 4 vCPUs (Intel Xeon 6975P-C).", "pydefect, finite-size charge corrections, 9 runs: 2 to 4 s each on 4 vCPUs (AMD EPYC), summing to 29 s.", "Its runs, timed or not, include those on the perfect crystal, and the semilocal search for the defect's structures."]}}